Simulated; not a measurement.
{"formula": "HfCoGa", "space_group": "P-62m", "property": "magnetic moments under pressure", "method": {"name": "r²SCAN, from cells of slightly less and more volume with the shape and atoms relaxed, at 0 K", "program": "dft", "known_error": "In our tests of r²SCAN on three strongly magnetic metals, the net moment's fall with pressure was within 12% of the measured one in two of them, but three times too small in YFe₂, and in 29 crystals whose d ln m/d ln V was 1 or more, another meta-GGA found no magnetic order in half, and typically differed by a factor of two in the rest."}, "notes": ["The values leave out spin–orbit coupling.", "The remaining notes are on the crystal's structure and ground state.", "r²SCAN can give a metal moments that are too large, or that the real one lacks, and can choose the wrong order."], "caution": "The crystal's structure or ground state is in some doubt; see the notes after the results.", "values": {"log_moment_slope_with_log_volume": 3.17, "hydrostatic_bulk_modulus_GPa": 154}, "structure": {"cell": {"a": 6.967, "c": 3.229}, "sites": [["Hf", "3f", 0.398, 0, 0], ["Co", "1a", 0, 0, 0], ["Co", "2d", "1/3", "2/3", 0.5], ["Ga", "3g", 0.7329, 0, 0.5]], "relaxed_in": "r²SCAN", "starting_structure": "a calculated one from the Materials Project"}, "ground_state": {"method": "r²SCAN", "program": "dft", "energy_above_hull_meV_per_atom": 0, "magnetic_order": "ferrimagnetic", "kind_of_order_is_decided_in_this_method": false}, "notes_on_the_results": {"notes": ["With 2% less and more volume (steps of 0.02 in ln V), and the shape and atoms relaxed, in the same magnetic order, the pressure changes by +3.22 and −2.94 GPa, which is a bulk modulus of 154 GPa. Each 1% of volume changes a by 0.28% and c by 0.44%.", "The integral of the spin density's size, which is 0.39 μB per atom, changes by −6.30% when squeezed and by +6.38% when stretched, so d ln m/d ln V is 3.17. The net moment changes by −0.009 and +0.008 μB per formula unit.", "The remaining notes are on the crystal's structure and ground state.", "The magnetic order is undecided, since most of the net moment is that of Co spins, alone or in chains or layers, on which the other spins' couplings largely cancel, and no order was obtained that differs only in that these alternate."]}, "run_times": {"this_property": ["r²SCAN relaxation in a fixed cell, 7 runs (9 atoms, 735 k-points, spin-polarised): from 28 s (1 step) to 47 s (3 steps) on 16 vCPUs (AMD EPYC), summing to 4.1 min."]}}